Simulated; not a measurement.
{"defect": "a dangling bond on Si, backed by two Si and one O", "passivant": "As in place of the Si", "place": "0.6 Å into the Si from interface 2, the lower (001) face of Si under HfSiO₄", "stack": "HfSiO₄ on Si(001)", "series": ["one dangling bond's passivants (at H120, a dangling bond on Si, backed by two Si and one O) in a stack of HfSiO₄ on Si(001), by the passivant"], "model": "The clean cell has 234 atoms and is 10.9 × 10.9 Å in the plane. It repeats 17 Å of Si and 16 Å of amorphous HfSiO₄, with no vacuum. The cell is a periodic stack of 17 Å of Si(001), at its own r²SCAN lattice in the plane, and 16 Å of amorphous HfSiO₄, of about 5.5 g/cm³. The channel's two faces have 24 Si–O and 4 Si–H bonds, and 2 Si–Si between their own atoms. The film has just enough oxygen to close every shell. The learned potentials NEP89 and PET-MAD melted the film and cooled it over about 160 ps, with restraints that kept the faces' chosen bonds, the layers and a small dipole, and kept it from crystallising. It was chosen from several such quenches for a clean gap and a weak field in the channel, in r²SCAN. r²SCAN made and undid 24 defects in it, to let it settle, and relaxed its atoms and its period. A real interface has many local structures, and this is only one model.", "method": "Plane-wave PAW DFT in our DFT code, with waves that fade out about a cutoff of 510 eV and end at 561, the one k-point (¼, ¼, ¼) and 0.01 eV of Gaussian smearing. The meta-GGA r²SCAN and the screened hybrid HSE06 each relaxed all the atoms, at a fixed lattice. The learned potential PET-MAD, which knows no charge, relaxed 11 starts of the bare defect and 15 with the passivant, and proposed their forms. Rough neutral single points, and then the relaxed states' orbitals, suggested which charges could be stable with the Fermi level between about -1.6 and 2.6 eV on HSE06's scale below. No charge past ±4 was tried, nor past ±2 in a cell that differs from the clean one only by an O atom or an added H. r²SCAN relaxed the likeliest forms, and any that were built by rule, with the charge +1, 0 or −1 when bare and 0 with the passivant. HSE06 relaxed the lowest of them, and further starts. Each charge's lowest state was then solved again with a free spin and a search for lower electronic states. A charge counts only if it stays at the defect, and its periodic images are removed by this study's own solution of Komsa and Pasquarello's model for layered dielectrics. The single points are only of the charges that HSE06 holds. So small a cell can't show a shallow level. A layer's band edges are calculated apart, in the same functional on a k-mesh, and lined up by the potential at its inner atoms. They are the bulk material's, and lack a thin layer's confinement, though a monolayer's are those of the lone sheet. A crystal's have r²SCAN's shift from spin–orbit coupling, which nothing else has, and a glass's lie in the tails of its bands. No energy has vibrations or temperature.", "known_errors": "Against 10 measured activation energies of H₂'s reaction with dangling bonds and of the H's loss, with zero-point terms, HSE06 was 0.35 eV off on average (16% of their size). That missed our marks, but beat predicting no change between like cases. The others' mean misses were: HISS 0.36 eV (17%), r²SCAN 0.39 eV (18%). At the Si and Ge of a channel, its barriers counted from H₂ in the gas were on average 0.33 eV too low (21%), and its energies to free an H atom 0.48 eV too high (18%). Some of the measured barriers count from H₂ dissolved in the oxide, which could move that first error by 0.1 eV (6%) either way. Those are all in Si, SiGe, SiC or SiO₂, and no other material's, passivant's or step's energy was checked. r²SCAN's anharmonic X–H stretches were on average 2.6% from 12 measured ones, some of them on free surfaces. That failed our check, as it did no better between like cases than predicting no change. Against 10 measured levels of dangling bonds at Si and SiC under SiO₂, HSE06 was 0.58 eV off on average (28% of the gap). That failed our check, as it did no better between like cases than predicting no change. On Si its +1/0 levels were on average 0.31 eV too low (28%), and its 0/−1 levels 0.13 eV too high (12%). On SiC those of a C adatom over a second-layer C, which may not be the measured centre, were 2.01 eV too high (62%). Against 46 measured levels of main-group defects in bulk crystals, placed in the middle of such stacks' channels, HSE06 gave a value for 43, and was 0.13 eV off on average (7% of the gap). That missed our marks, but beat predicting no change between like cases. Against 24 measured levels of transition metals placed likewise, HSE06 was 0.18 eV off on average (13% of the gap). That passed our check. Against 9 measured levels in insulators, which are less surely assigned, HSE06 gave a value for 7, and was 0.54 eV off on average (8% of the insulator's calculated gap), mostly too low. That missed our marks, but beat predicting no change between like cases. Against 36 measured valence offsets at insulators, HSE06 was 0.73 eV off on average (36% of their size), mostly too low. That missed our marks, but beat predicting no change between like cases. HSE06's isotropic hyperfine couplings were a median of 22% from 9 measured ones. That missed our marks, but beat predicting no change between like cases. A 4×4 k-mesh moved r²SCAN's formation energies of seven defects by up to 0.03 eV (about 1%) in a stack on Si that is 12 Å wide, and a Si vacancy's by 0.18 eV (about 5%) in one of 11 Å. The search for forms had one round unless the method says two, and it can miss a lower one, above all in a glass. After one round, a harder search put some charge over 0.1 eV lower in r²SCAN in 18 of 70 random defects, by 0.55 eV on average (19% of those formation energies) and up to 1.3. After two, a third round did so in 8 of 50 others, by 0.47 eV on average (23% of those formation energies) and up to 1.0. A state with fewer than two unpaired electrons had our DFT code's light search for lower electronic states, and its standard one lowered none of 180 such states. In 139 defects, VASP's r²SCAN levels on the same structures differed by 0.02 eV on average (0.8% of the first layer's HSE06 gap). In 73 cases drawn at random, a wider search from another seed found a passivated form over 0.1 eV lower in r²SCAN for 21, by up to 3.44 eV (74% of its binding energy). In 69 cases, VASP's r²SCAN binding energy on the same structures differed by 0.03 eV on average (0.5%).", "notes": ["Bare: In r²SCAN charge −1 lies 1.27 eV lower, by its relaxation alone, once the defect has moved to a site nearby, which isn't counted here.", "Bare: At a level outside the gap of Si, one of the two charges would in time give its carrier to those bands. It stays at the defect here, since this thin cell's gap is wider or its own atoms hold it.", "With the passivant: No other charge was run, as no form had an orbital at the defect that could take one in that range. This cell can't show a shallow level."], "conventions": "Edges, levels and orbitals count from each functional's own valence edge of Si, where that layer comes nearest to the bare defect. A built-in field makes that edge vary with depth, which moves any energy that changes the charge. A binding energy is what it takes to remove the passivant, and a reaction energy is negative where passivation gives energy off. A solid element has its r²SCAN structure, with rVV10 for As, a dense k-mesh, and no spin unless it's Cr, Mn, Fe, Co or Ni. An energy at an edge or at mid-gap has the Fermi level there in Si, and each defect in its lowest held charge. Atoms keep their numbers in the clean stack, added ones follow those, and z runs across the layers. Each near atom is at its periodic image nearest the defect, so a bond may cross the cell's edge. An IAO charge is an atom's charge in our DFT code's intrinsic atomic orbitals.", "band_edges_eV": {"HSE06": {"Si": {"valence": 0.0, "conduction": 1.13}, "amorphous HfSiO₄": {"valence": -3.33, "conduction": 2.57}}, "HISS": {"Si": {"valence": 0.0, "conduction": 1.41}, "amorphous HfSiO₄": {"valence": -3.78, "conduction": 2.96}}, "TASK": {"Si": {"valence": 0.0, "conduction": 1.0}, "amorphous HfSiO₄": {"valence": -3.08, "conduction": 2.63}}, "r²SCAN": {"Si": {"valence": 0.0, "conduction": 0.76}, "amorphous HfSiO₄": {"valence": -2.79, "conduction": 1.96}}, "G₀W₀ from HSE06, in the bulk crystal, on HSE06's scale, with no like correction to the defect's levels": {"known_error": "G₀W₀'s edges aren't shown to be better than the hybrids'. It has no vertex terms or vibrations, its gap of Si is 1.41 eV, or 26% over the 1.12 measured at room temperature, and a start from r²SCAN made seven crystals' gaps 6 to 15% narrower.", "Si": {"valence": -0.55, "conduction": 0.86}}}, "reaction_energy_at_mid-gap_eV": {"exchanging atoms with grey As and Si": {"HSE06": -0.09, "HISS": -0.1, "r²SCAN": -0.02}}, "effect on the gap of Si": {"bare, it has a deep level in the gap; with the passivant, it is neutral across the gap": ["HSE06", "HISS", "r²SCAN"]}, "lowest_held_charges_as_the_Fermi_level_rises_through_that_gap": {"bare": {"HSE06": ["+1", "0"], "HISS": ["+1", "0"], "TASK": ["+1", "0"], "r²SCAN": ["+1", "0"]}, "passivated": {"HSE06": ["0"], "HISS": ["0"], "r²SCAN": ["0"]}}, "charge_transition_levels_eV": {"bare": {"+1/0": {"HSE06": 0.37, "HISS": 0.48, "TASK": 0.12, "r²SCAN": 0.09}, "0/−1": {"HSE06": 1.14, "HISS": 1.45, "TASK": 1.12, "r²SCAN": 0.89}}, "passivated": "No deep level was found."}, "agreement_of_the_functionals": {"all_give_the_reaction_with_the_elements_one_sign": true, "all_give_one_effect_on_the_gap": true}, "bare_at_mid-gap_in_HSE06": [{"charge": "0", "net_spin_moment_mu_B": 1, "atoms": [{"atom": "Si2", "bonds_angstrom": {"O117": 1.652, "Si9": 2.321, "Si10": 2.326}, "bond_angles_degrees": [105.7, 106.3, 115.7], "iao_charge": 0.51, "iao_charge_in_the_clean_stack": 0.67}], "largest_move_of_a_host_atom_angstrom": {"within 5 Å": 0.26, "beyond": 0.12}, "hirshfeld_spins": {"Si2": 0.55}, "hyperfine_couplings_MHz": [{"atom": "Si2", "isotope": "Si-29", "isotropic": -427.2, "principal_values": [-559.9, -362.3, -359.4]}, {"atom": "Si10", "isotope": "Si-29", "isotropic": -40.1, "principal_values": [-53.1, -34.9, -32.3]}, {"atom": "Si9", "isotope": "Si-29", "isotropic": -35.3, "principal_values": [-48.6, -29.6, -27.7]}, {"atom": "O117", "isotope": "O-17", "isotropic": -30.6, "principal_values": [-44.6, -24.0, -23.3]}], "localised_orbitals": [{"eV": -0.06, "spin": "up", "filling": 1.0, "share_on_the_near_atoms": 0.77, "largest_shares": {"Si2": 0.39, "Si9": 0.08, "Si10": 0.07}}], "included_correction_for_periodic_images_eV": 0.0}], "passivated_in_HSE06": [{"charge": "0", "net_spin_moment_mu_B": 0, "atoms": [{"atom": "As235", "bonds_angstrom": {"O117": 1.812, "Si10": 2.386, "Si9": 2.387}, "bond_angles_degrees": [97.8, 99.0, 106.3], "iao_charge": 0.36}], "new_bonds_angstrom": {"Si9–As235": 2.39, "Si10–As235": 2.39, "O117–As235": 1.81}, "largest_move_of_a_host_atom_angstrom": {"within 5 Å": 0.08, "beyond": 0.03}, "included_correction_for_periodic_images_eV": 0.0, "near_atoms_angstrom": {"As235": [0.0, 0.0, 0.0], "O117": [-1.24, 1.21, -0.53], "Si10": [1.35, 1.42, 1.35], "Si9": [-1.38, -1.24, 1.5], "Si3": [-2.16, 2.49, -0.09], "O210": [0.4, -2.05, -2.56], "O148": [1.25, 0.57, -3.32], "Si21": [2.74, -0.02, 2.59], "O119": [-2.18, -2.86, -1.14], "Si1": [-2.97, -2.34, 0.16], "Si18": [0.03, -2.69, 2.67], "Si7": [2.37, 3.05, -0.11], "Si17": [-2.75, 0.17, 2.74], "Si228": [1.14, -1.05, -3.6], "Si20": [0.05, 2.72, 2.84], "O125": [2.82, 2.63, -1.62], "O121": [-2.09, 3.35, -1.48]}}], "run_times": ["r²SCAN relaxation in our DFT code, 11 runs (233 to 234 atoms): 97 to 371 s each on 16 vCPUs (AMD EPYC, Intel Xeon).", "search of the defect's forms with the learned potential PET-MAD, 2 runs (233 atoms): 243 to 333 s each on 16 vCPUs (AMD EPYC, Intel Xeon).", "r²SCAN single point with a search for lower states in our DFT code, 4 runs (233 to 234 atoms): 191 to 677 s each on 16 vCPUs (AMD EPYC, Intel Xeon).", "r²SCAN rough single points on the proposed forms in our DFT code, 2 runs (233 atoms): 153 to 223 s each on 16 vCPUs (AMD EPYC 9755, Intel Xeon).", "HSE06 relaxation in our DFT code (234 atoms): 419 s on 16 vCPUs (AMD EPYC).", "HSE06 single point with a search for lower states in our DFT code, 4 runs (233 to 234 atoms): 40 to 49 s each on one H200.", "HSE06 relaxation in our DFT code, 3 runs (233 atoms): 18 to 22 s each on one H200.", "HISS single point with a search for lower states in our DFT code, 3 runs (233 atoms): 57 to 66 s each on one H200.", "HISS single point with a search for lower states in our DFT code, 2 runs (233 to 234 atoms): 67 to 94 s each on one H100.", "TASK single point with a search for lower states in our DFT code, 4 runs (233 to 234 atoms): 207 to 873 s each on 16 vCPUs (AMD EPYC, Intel Xeon).", "r²SCAN relaxation in our DFT code (233 atoms): 12 s on one H100.", "r²SCAN single point with a search for lower states in our DFT code (233 atoms): 16 s on one H100.", "HSE06 relaxation in our DFT code (233 atoms): 17 s on one H100.", "HSE06 single point with a search for lower states in our DFT code (233 atoms): 50 s on one H100."]}